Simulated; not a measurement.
{"formula": "PbHfO3", "space_group": "Pbam", "property": "lattice thermal conductivity", "of": {"temperature_K": 600}, "method": {"name": "the phonons' Boltzmann equation with three-phonon, four-phonon and isotope scattering, and wave-like tunnelling between branches, on forces from r²SCAN", "program": "The DFT code, phono3py 4.13 and FourPhonon 1.3, with our own scripts for the force constants", "known_error": "In our tests near 300 K, some in PBEsol, crystals that were too anharmonic for this method or had imaginary modes came out at 0.3 to 4 times the measured value."}, "notes": ["An element's sites are numbered in the order in which the structure lists them.", "Wavevectors q are in the reciprocal axes of the conventional cell.", "The vibrations are calculated without spin–orbit coupling, which can shift them with such heavy atoms.", "The remaining notes are on the crystal's structure and ground state.", "The gap in r²SCAN is typically 20 to 30% too narrow, by our tests.", "With spin–orbit coupling a gap in r²SCAN is usually too narrow, so it needn't be nearer the real one than the gap without."], "caution": "Some of these results are doubtful; see the notes after them.", "structure": {"cell": {"a": 5.87, "b": 11.733, "c": 8.186}, "sites": [["Pb", "4g", 0.2061, 0.1301, 0], ["Pb", "4h", 0.1999, 0.1243, 0.5], ["Hf", "8i", 0.2413, 0.3761, 0.2504], ["O", "4e", 0, 0, 0.2928], ["O", "4f", 0, 0.5, 0.2685], ["O", "4g", 0.2039, 0.9018, 0], ["O", "4h", 0.2273, 0.8465, 0.5], ["O", "8i", 0.0285, 0.2394, 0.2221]], "relaxed_in": "r²SCAN", "starting_structure": "a measured one from the Crystallography Open Database"}, "values": {"conductivity_W_per_m_K": null}, "ground_state": {"method": "r²SCAN", "program": "dft", "energy_above_hull_meV_per_atom": 19, "magnetic_order": "none"}, "notes_on_the_results": {"notes": ["The conductivity isn't settled, since at 600 K the calculated widths of its phonons are on average 18.0% of their frequencies, counting none as over 100%, and we trust this perturbation theory only up to 8%. Without four-phonon scattering, whose calculated rates are unsure once they are so high, the mean width would be 11.1%. The fitted force constants give no imaginary phonon.", "The solution itself came to 1.00 W/(m K), as a mean over directions. That and the figures below may be far off, and count as no values. In our tests, crystals that were too anharmonic mostly came out at 0.4 to 0.9 times their measured conductivities, but CuI at 4 times. The force constants were fitted to the forces in 36 randomly displaced supercells, with Born charges found by perturbation theory with r²SCAN.", "By direction, the solution came to 0.91 W/(m K) along a, 1.07 along b and 1.02 along c.", "The heat capacity is 2.79 MJ/(m³ K). In displacements as large as classical thermal motion's, the cubic forces are 20% of the harmonic ones. The strongest bonds set that figure, which says little of a loosely held atom. Over all the modes, most of which carry little heat, the phonons' widths are on average 18.0% of their frequencies, and would be 11.1% without four-phonon scattering. Four-phonon collisions make 31% of the scattering of those that carry the heat.", "Half of the heat is carried by phonons below 122 cm⁻¹, and nine tenths below 423, in a spectrum that reaches 797. Half is carried by free paths of over 0.40 nm, in modes that hold 6.4% of the heat capacity. Half is carried by phonons that are faster than 1.6 km/s, and half by those that live longer than 0.28 ps. These medians follow whichever modes still carry the heat, so more scattering can raise them.", "By frequency, in steps of 100 cm⁻¹ from zero, the shares of the heat are 41, 30, 12, 5, 3, 3 and 2%, with 3% above 700. By branch, counted from the lowest at each wavevector, the first 6 carry 9, 14, 1, 0, 5 and 0%, and the other 114 together 71%.", "These are the 8 modes with the largest shares of the heat on this mesh of 105 wavevectors, each with its number of equivalent wavevectors, its frequency, speed and lifetime, and their joint share: branch 5 at q = (0, 0, 1/5), ×2, 40 cm⁻¹, 4.2 km/s, 2.2 ps, 4.1%; branch 2 at q = (0, 0, 1/5), ×2, 21 cm⁻¹, 2.2 km/s, 7.6 ps, 3.9%; branch 1 at q = (0, 0, 1/5), ×2, 20 cm⁻¹, 2.2 km/s, 6.2 ps, 3.1%; branch 1 at q = (0, 1/3, 0), ×2, 24 cm⁻¹, 2.0 km/s, 4.3 ps, 2.4%; branch 2 at q = (1/7, 1/3, 1/5), ×8, 35 cm⁻¹, 1.6 km/s, 2.3 ps, 2.1%; branch 2 at q = (1/7, 1/3, 0), ×4, 29 cm⁻¹, 1.8 km/s, 3.1 ps, 2.1%; branch 1 at q = (1/7, 0, 0), ×2, 19 cm⁻¹, 2.0 km/s, 4.0 ps, 1.7%; branch 2 at q = (1/7, 0, 1/5), ×4, 28 cm⁻¹, 1.8 km/s, 2.6 ps, 1.5%. The modes nearest Γ also stand for the longer waves that the mesh misses, so their shares, and those of the lowest frequencies, depend on the mesh. The four-phonon rates are sampled at random, so the lifetime and share of a mode that is scattered mostly that way can be far off.", "It would be 15% higher without four-phonon scattering, the same with one isotope of each element, and the same by relaxation times. Tunnelling between modes gives 77% of it, or 0.78 W/(m K), which is left out of the shares of the heat above. Our own correction for the longest sound waves, which phono3py's mesh samples poorly, gives 2% of the conductivity. In grains of 100 nm, whose walls scatter every phonon, it is 1.00 W/(m K), or 100% as much. That includes 0.78 W/(m K) of tunnelling, which was calculated again with the walls' scattering added to the modes' widths. Of the heat in those grains, tunnelling aside, half is carried below 124 cm⁻¹ and nine tenths below 427, and the lowest three branches carry 22%. With tunnelling, the conductivity within such a grain is 0.91 W/(m K) along a, 1.07 along b and 1.01 along c. Tunnelling isn't calculated again for the mean values without four-phonon scattering and with one isotope of each element, but is held at 0.78 W/(m K).", "By the fitted force constants, the lowest optical mode at Γ is 32 cm⁻¹, moving the atoms mostly along c, with 86% of its kinetic energy on Pb (77% on Pb2); and the lowest mode of the waves that double the cell, at q = (0, 0, 1/2), is 31 cm⁻¹, moving the atoms mostly along c, with 82% of its kinetic energy on Pb (76% on Pb2) and 14% on O. Under 40 cm⁻¹ the fit can be off by tens of cm⁻¹, and can hide a weak instability. A mode can be low because its atoms are heavy, so these shares needn't show which atom is held most loosely.", "At 600 K its phonons are strongly damped. Heat then also shifts their frequencies, which is left out, and can change the value by a third or more.", "In its harmonic spectrum, by frozen waves, a mode at Γ or on the zone's boundary is too soft, beside the calculation's noise, to be sure of its frequency or that it's real.", "The remaining notes are on the crystal's structure and ground state.", "The ground state's band edges weren't searched for again with spin–orbit coupling, so its gap with that may be too wide."]}, "run_times": {"this_property": ["Drawing of randomly displaced supercells: 2 s on 4 vCPUs (AMD EPYC).", "r²SCAN single point, 40 runs: from 9 s (120 atoms, 2 k-points) to 2.9 min (200 atoms, 6 k-points) on 16 vCPUs, summing to 29 min.", "r²SCAN DFPT permittivity and Born charges with their ground state (40 atoms, 16 k-points, further k-points of its own for the field's response): 38 s on 16 vCPUs (AMD EPYC).", "phono3py and FourPhonon, phonon Boltzmann transport with three-phonon scattering and randomly sampled four-phonon processes, after a fit of force constants to given forces (40 atoms, 105 three-phonon q-points): 6.2 min on 16 vCPUs (AMD EPYC).", "Together these used 9.4 vCPU-hours."]}}